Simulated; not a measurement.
{"formula": "Ba2MgZnBi4", "space_group": "I-4m2", "property": "relaxed structure and formation energy", "method": {"name": "r²SCAN+rVV10", "program": "dft"}, "notes": ["A learned potential took the relaxation's first steps, and DFT finished it. No distortion of lower symmetry was looked for, except any that an order of spins or orbitals brings, so the crystal may be unstable against one.", "The hull is built from a list of measured and predicted phases of these elements, in the same method. Most of those were relaxed by a learned potential and then loosely by DFT, which in a few left the potential's cell as it was.", "Without spin–orbit coupling, which lowers free atoms of Tl, Pb, Bi and Po, the cohesive energy is too high.", "A label such as Bi1 counts that element's sites, in the structure's order.", "The formation energy is relative to bcc Ba, hcp Mg, hcp Zn and rhombohedral Bi.", "Our list of phases has no other structure of this formula, so none was compared."], "caution": "Some of these results are doubtful; see the notes after them.", "values": {"formation_energy_eV_per_atom": -0.718, "energy_above_hull_meV_per_atom": 4, "cohesive_energy_eV_per_atom": 2.99, "band_gap_eV": 0.0, "states_at_fermi_level_per_eV_per_atom": null, "unenhanced_sommerfeld_coefficient_mJ_per_K2_per_mol_of_atoms": null, "density_g_per_cm3": 7.61, "volume_Å3_per_atom": 32.74, "magnetic_order": "none", "formation_energy_with_spin_orbit_eV_per_atom": -0.71, "band_gap_with_spin_orbit_eV": 0.0, "states_at_fermi_level_with_spin_orbit_per_eV_per_atom": null, "dimensions_of_bonding": 3, "is_polar": false, "nearest_neighbours_Å": {"Mg–Bi": 2.9, "Zn–Bi": 2.9, "Bi–Bi": 3.27, "Ba–Bi": 3.62}, "neighbours": {"Ba": "8 Bi (4 at 3.62, 2 at 3.63 and 2 at 3.65 Å), 2 Mg at 4.05 Å and 2 Zn at 4.05 Å", "Mg": "4 Bi at 2.90 Å, 4 Zn at 3.27 Å and 4 Ba at 4.05 Å", "Zn": "4 Bi at 2.90 Å, 4 Mg at 3.27 Å and 4 Ba at 4.05 Å", "Bi1": "2 Mg at 2.90 Å, 2 Zn at 2.90 Å and 4 Ba at 3.62 Å", "Bi2": "4 Bi at 3.27 Å and 4 Ba (2 at 3.63 and 2 at 3.65 Å)"}, "lowest_mixture_of_other_formulas": [{"formula": "BaMgBi2", "space_group": "Imm2", "share_of_atoms": 0.5, "formation_energy_eV_per_atom": -0.819, "structure_is_from": "our own calculations"}, {"formula": "BaBi2", "space_group": "P2_1/m", "share_of_atoms": 0.346, "formation_energy_eV_per_atom": -0.817, "structure_is_by_analogy": true}, {"formula": "BaZn13", "space_group": "Fm-3c", "share_of_atoms": 0.135, "formation_energy_eV_per_atom": -0.219, "structure_is_from": "the Materials Project"}, {"formula": "Bi", "share_of_atoms": 0.019}], "energy_above_that_mixture_meV_per_atom": 4}, "structure": {"cell": {"a": 4.62, "c": 24.539}, "sites": [["Ba", "4e", 0, 0, 0.1145], ["Mg", "2c", 0, 0.5, 0.25], ["Zn", "2d", 0, 0.5, 0.75], ["Bi", "4e", 0, 0, 0.3215], ["Bi", "4f", 0, 0.5, 0.5005]], "relaxed_in": "r²SCAN+rVV10", "before_relaxation": {"source": "a calculated one from the Open Quantum Materials Database", "space_group": "I-4m2", "cell": {"a": 4.68, "c": 24.958}, "sites": [["Ba", "4e", 0, 0, 0.1143], ["Mg", "2c", 0, 0.5, 0.25], ["Zn", "2d", 0, 0.5, 0.75], ["Bi", "4e", 0, 0, 0.3218], ["Bi", "4f", 0, 0.5, 0.5003]]}}, "notes_on_the_results": {"notes": ["The values with spin–orbit coupling rest on a further run, with no atom moved. All the others leave it out. Its states at the Fermi level have no value with spin–orbit coupling, since the further runs, on their own k-points, don't agree well enough with the ground state.", "The relaxed crystal is itself among the listed phases, one from OQMD.", "No moments survive from a start with parallel spins.", "It has no gap, as the valence and conduction bands overlap, by at least 0.16 eV.", "With spin–orbit coupling any gap is at most 0.04 eV.", "Its bands, in r²SCAN+rVV10, touch or overlap only slightly, and that functional can close a real gap.", "No value is given for the states at the Fermi level or the Sommerfeld coefficient, since the k-mesh may be too coarse for them."], "on_the_method": {"known_error": "On compounds with a large volume per atom in our tests, it missed measured formation enthalpies by 0.06 eV per atom and volumes by 1.7% on average. Its competing phases and elements may have used any of our builds. Put on one zero, their energies agreed within 0.13 meV per atom in nine of ten, but about one magnetic run in fifty ended in another state."}}, "run_times": {"relaxation_and_ground_state": ["The learned potential PET-MAD, first guess at the structure, which DFT may not use (8 atoms): 15 s on 4 vCPUs (AMD EPYC).", "r²SCAN+rVV10 single point, 5 runs (8 atoms): from 10 s (128 k-points, light settings) to 26 s (324 k-points) on 4 vCPUs (AMD EPYC), summing to 82 s.", "r²SCAN+rVV10 relaxation (8 atoms, 128 k-points, 5 steps): 10 s on 16 vCPUs (AMD EPYC).", "r²SCAN+rVV10 single point with band energies, 3 runs (8 atoms, 243 k-points): from 8 s (bands at 51 k-points) to 21 s (bands at 296 k-points) on 16 vCPUs (AMD EPYC), summing to 45 s.", "r²SCAN+rVV10 single point with band energies (8 atoms, 243 k-points, bands at 40 k-points): 25 s on 4 vCPUs (AMD EPYC).", "r²SCAN+rVV10 single point with density of states (8 atoms, 147 k-points, 1,176-point k-mesh for the density of states): 16 s on 16 vCPUs (AMD EPYC).", "r²SCAN+rVV10+SOC single point with density of states (8 atoms, 147 k-points, 1,176-point k-mesh for the density of states): 87 s on 16 vCPUs (AMD EPYC).", "r²SCAN+rVV10+SOC single point with band energies (8 atoms, 147 k-points, bands at 10 k-points): 16 s on 16 vCPUs (AMD EPYC).", "Together these used 55 vCPU-minutes."]}}